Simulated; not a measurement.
{"formula": "RhPt3Ga2", "space_group": "Pmc2_1", "property": "relaxed structure and formation energy", "method": {"name": "r²SCAN", "program": "our DFT code", "known_error": "On alloys and other crystals with few anions or none in our tests, it missed measured formation enthalpies by 0.05 eV per atom and volumes by 1.5% on average. Its competing phases and elements may have used any of our builds. Put on one zero, their energies agreed within 0.13 meV per atom in nine of ten, but about one magnetic run in fifty ended in another state."}, "notes": ["A learned potential took the relaxation's first steps, and DFT finished it. No distortion of lower symmetry was looked for, except any that an order of spins or orbitals brings, so the crystal may be unstable against one.", "The values with spin–orbit coupling rest on a further run, with no atom moved. All the others leave it out. In our tests on six compounds, our DFT code and VASP differed by 0.01 eV per atom on average in the coupling's effect on the formation energy.", "The hull is built from a list of measured and predicted phases of these elements, in the same method. Most of those were relaxed by a learned potential and then loosely by DFT, which in a few left the potential's cell as it was.", "In our tests the cohesive energies of 22 transition metals missed by 0.4 eV per atom on average, and a compound carries its elements' errors in proportion.", "The states at the Fermi level are averaged over about 0.1 eV.", "A label such as Pt1 counts that element's sites, in the structure's order.", "The formation energy is relative to fcc Rh, fcc Pt and α-Ga.", "Our list of phases has no other structure of this formula, so none was compared."], "structure": {"cell": {"a": 4.077, "b": 7.82, "c": 5.492}, "sites": [["Rh", "2a", 0, 0.037, 0], ["Pt", "2a", 0, 0.3186, 0.3719], ["Pt", "2b", 0.5, 0.1801, 0.6992], ["Pt", "2b", 0.5, 0.4617, 0.0737], ["Ga", "2a", 0, 0.3462, 0.8458], ["Ga", "2b", 0.5, 0.1417, 0.2327]], "relaxed_in": "r²SCAN", "before_relaxation": {"source": "a calculated one from the Alexandria database", "space_group": "Pmc2_1", "cell": {"a": 4.129, "b": 7.886, "c": 5.533}, "sites": [["Rh", "2a", 0, 0.0357, 0], ["Pt", "2a", 0, 0.3191, 0.368], ["Pt", "2b", 0.5, 0.1802, 0.6994], ["Pt", "2b", 0.5, 0.4634, 0.0709], ["Ga", "2a", 0, 0.3458, 0.8442], ["Ga", "2b", 0.5, 0.1422, 0.2312]]}}, "values": {"formation_energy_eV_per_atom": -0.562, "energy_above_hull_meV_per_atom": 0, "cohesive_energy_eV_per_atom": 5.26, "band_gap_eV": 0.0, "states_at_fermi_level_per_eV_per_atom": 0.42, "unenhanced_sommerfeld_coefficient_mJ_per_K2_per_mol_of_atoms": 0.99, "density_g_per_cm3": 15.7, "volume_Å3_per_atom": 14.59, "magnetic_order": "none", "formation_energy_with_spin_orbit_eV_per_atom": -0.534, "band_gap_with_spin_orbit_eV": 0.0, "states_at_fermi_level_with_spin_orbit_per_eV_per_atom": 0.43, "dimensions_of_bonding": 3, "is_polar": true, "nearest_neighbours_Å": {"Pt–Ga": 2.52, "Rh–Ga": 2.54}, "neighbours": {"Rh": "5 Ga (2 at 2.54, 1 at 2.56 and 2 at 2.87 Å), 2 Rh at 2.81 Å and 6 Pt (2 at 2.85, 3 at 2.87 and 1 at 3.00 Å)", "Pt1": "5 Ga at 2.58 to 2.90 Å, 6 Pt (2 at 2.84, 2 at 2.89 and 2 at 2.93 Å) and 2 Rh at 2.87 and 3.00 Å", "Pt2": "5 Ga (4 at 2.52 to 2.58 and 1 at 2.95 Å), 4 Rh (2 at 2.85 and 2 at 2.87 Å) and 4 Pt (1 at 2.88, 2 at 2.93 and 1 at 3.01 Å)", "Pt3": "5 Ga (2 at 2.56, 1 at 2.65 and 2 at 2.94 Å) and 8 Pt at 2.81 to 3.01 Å", "Ga1": "9 Pt at 2.55 to 2.94 Å and 1 Rh at 2.56 Å", "Ga2": "6 Pt at 2.52 to 2.95 Å and 4 Rh (2 at 2.54 and 2 at 2.87 Å)"}, "shortest_distances_of_other_pairs_Å": {"Ga–Ga": 3.35}, "lowest_mixture_of_other_formulas": [{"formula": "Pt3Ga", "space_group": "P4/mbm", "share_of_atoms": 0.667, "formation_energy_eV_per_atom": -0.48, "structure_is_from": "the Materials Project"}, {"formula": "RhGa", "space_group": "Pm-3m", "share_of_atoms": 0.333, "formation_energy_eV_per_atom": -0.727, "structure_is_from": "the Materials Project"}], "energy_above_that_mixture_meV_per_atom": 0}, "notes_on_the_results": {"notes": ["The relaxed crystal is itself among the listed phases, one from Alexandria.", "No lower state came from starting with parallel or opposed spins."]}, "run_times": {"relaxation_and_ground_state": ["The learned potential PET-MAD, first guess at the structure, which DFT may not use (12 atoms): 9 s on 4 vCPUs (AMD EPYC).", "Our DFT code, r²SCAN single point, 9 runs (12 atoms): from 17 s (48 k-points, spin-polarised) to 58 s (504 k-points) on 4 vCPUs (AMD EPYC), summing to 4.6 min.", "Our DFT code, r²SCAN single point, 5 runs (spin-polarised, light settings): from 16 s (12 atoms, 200 k-points) to 75 s (24 atoms, 5×5×5 k-mesh) on 16 vCPUs, summing to 2.8 min.", "Our DFT code, r²SCAN relaxation (12 atoms, 210 k-points, 5 steps): 14 s on 16 vCPUs (AMD EPYC).", "Our DFT code, r²SCAN single point with band energies (12 atoms, 240 k-points, bands at 240 k-points): 24 s on 16 vCPUs (AMD EPYC).", "Our DFT code, r²SCAN single point with density of states (12 atoms, 108 k-points, 864-point k-mesh for the density of states): 15 s on 16 vCPUs (AMD EPYC).", "Our DFT code, r²SCAN+SOC single point with density of states (12 atoms, 108 k-points, 864-point k-mesh for the density of states): 47 s on 16 vCPUs (AMD EPYC).", "Together these used 91 vCPU-minutes."]}}